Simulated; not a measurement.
{"formula": "Cs2BeCrS4", "space_group": "Fddd", "property": "phonon spectrum", "method": {"name": "harmonic phonons by finite displacements in r²SCAN+rVV10", "program": "The DFT code for the forces and phonopy 4.13 for the interpolation, with our own scripts for the force constants and sums", "known_error": "In our tests of r²SCAN on magnetic insulators, mostly with a U, the highest optical frequency at Γ, without any longitudinal shift, was typically 1% from the measured one and at worst 35% (17 crystals), and the entropy, which lacks the spins' part, up to 22% too low (4)."}, "notes": ["The force constants are from frozen waves at 8 distinct wavevectors, on a superlattice that is at least 10 Å across.", "Its magnetic state has less symmetry than its space group, as has any distortion that comes with it, which can split modes, and where it makes two kinds of one named point, the softer is listed.", "The LO–TO splitting is from Born charges and ε∞ found by perturbation theory with PBEsol+U, on the crystal as relaxed in PBEsol+U, with a U of 2.8 eV on Cr, so the longitudinal modes and the highest frequency are less sure than the rest.", "The optical frequencies at Γ are without the shift of the longitudinal modes.", "The sums over the modes are given whether or not the crystal survives to each temperature, and leave out anharmonicity, thermal expansion and the spins' part.", "An instability between the calculated wavevectors could be missed, as could a weak one to a uniform strain.", "The Debye temperature is that of a Debye spectrum with the same mean frequency, and can lie far from the usual one, which rests on the sound waves.", "The dispersion's lines are in the reciprocal axes of the conventional cell, and run from Γ up to the wave that doubles the primitive cell. A point with * is interpolated, which is least sure for the lowest branches, and can make a real mode imaginary. At ζ = 0 the longitudinal modes have their shift for that direction. The moments make some equivalent directions unlike. Each line is only one of those, and its indices don't say which.", "Wavevectors q are in the reciprocal axes of the conventional cell. After ≡ comes the shortest equivalent one.", "The remaining notes are on the crystal's structure and ground state.", "Without a U, the gap in r²SCAN+rVV10 of a compound with moments on an open d shell can be several times too narrow.", "r²SCAN+rVV10 can choose the wrong magnetic order, or give one to a crystal that really has none."], "caution": "Some of these results are doubtful; see the notes after them.", "structure": {"origin_choice": 2, "cell": {"a": 5.477, "b": 13.528, "c": 24.367}, "sites": [["Cs", "16g", 0.125, 0.125, 0.4486], ["Be", "8a", 0.125, 0.125, 0.125], ["Cr", "8b", 0.125, 0.125, 0.625], ["S", "32h", 0.1194, 0.2888, 0.3264]], "relaxed_in": "r²SCAN+rVV10", "starting_structure": "a calculated one from the Alexandria database"}, "values": {"has_imaginary_modes": null, "highest_frequency_cm-1": 563, "optical_frequencies_at_gamma_cm-1": [18, 32, 53, 54, 54, 55, 60, 61, 65, 72, 76, 80, 83, 84, 85, 85, 91, 151, 151, 152, 154, 154, 157, 177, 178, 187, 187, 233, 234, 288, 288, 366, 366, 367, 368, 394, 395, 416, 419, 500, 503, 503, 515, 547, 550], "highest_longitudinal_frequency_at_gamma_cm-1": 563, "frequencies_at_zone_boundary_cm-1": {"q = (0, 0, 1)": [10, 10, 23, 23, 40, 40, 50, 50, 58, 58, 61, 61, 72, 72, 82, 82, 90, 90, 98, 98, 152, 152, 153, 153, 156, 156, 178, 178, 187, 187, 233, 233, 288, 288, 367, 367, 367, 367, 394, 394, 418, 418, 502, 502, 515, 515, 549, 549], "q = (1, 0, 0) ≡ (0, 1, 1)": [32, 32, 45, 45, 50, 50, 53, 53, 54, 54, 60, 60, 70, 70, 80, 81, 88, 88, 88, 88, 150, 150, 154, 154, 154, 154, 177, 177, 188, 188, 234, 234, 288, 288, 365, 365, 369, 369, 394, 394, 420, 420, 500, 500, 513, 513, 554, 554], "q = (0, 1, 0)": [37, 37, 44, 44, 51, 51, 51, 51, 55, 55, 61, 61, 63, 63, 85, 85, 87, 87, 88, 88, 150, 150, 153, 154, 155, 155, 177, 177, 188, 188, 234, 234, 288, 288, 366, 366, 369, 369, 394, 394, 420, 420, 501, 501, 512, 512, 554, 554], "q = (1/2, 1/2, 1/2)": [42, 45, 48, 50, 50, 53, 54, 57, 58, 60, 60, 62, 74, 80, 89, 92, 112, 113, 114, 116, 120, 121, 131, 133, 155, 156, 194, 194, 202, 202, 204, 208, 288, 288, 368, 369, 371, 371, 394, 395, 473, 477, 502, 505, 506, 508, 551, 553]}, "dispersion_cm-1": {"(ζ, 0, 0)": {"ζ = 0": [0, 0, 0, 18, 32, 53, 54, 54, 55, 60, 61, 67, 71, 77, 80, 83, 84, 85, 85, 96, 151, 151, 152, 154, 155, 157, 177, 178, 187, 187, 234, 238, 288, 288, 366, 366, 367, 368, 394, 395, 419, 477, 500, 503, 503, 515, 550, 563], "ζ = 1/2*": [38, 46, 48, 51, 51, 53, 53, 58, 58, 58, 60, 66, 73, 79, 88, 94, 109, 112, 115, 118, 120, 121, 131, 133, 155, 156, 193, 193, 202, 203, 204, 208, 288, 288, 368, 369, 370, 371, 394, 395, 472, 478, 501, 503, 507, 509, 551, 554], "ζ = 1": [32, 32, 45, 45, 50, 50, 53, 53, 54, 54, 60, 60, 70, 70, 80, 81, 88, 88, 88, 88, 150, 150, 154, 154, 154, 154, 177, 177, 188, 188, 234, 234, 288, 288, 365, 365, 369, 369, 394, 394, 420, 420, 500, 500, 513, 513, 554, 554]}, "(0, ζ, 0)": {"ζ = 0": [0, 0, 0, 18, 32, 53, 54, 54, 55, 60, 61, 65, 71, 77, 80, 83, 85, 85, 91, 108, 151, 152, 152, 154, 155, 157, 177, 178, 187, 187, 233, 234, 288, 288, 366, 367, 368, 369, 394, 395, 416, 419, 503, 503, 513, 515, 547, 550], "ζ = 1/2*": [16, 29, 34, 35, 42, 48, 52, 54, 55, 55, 59, 65, 72, 72, 81, 81, 85, 86, 90, 102, 151, 151, 152, 154, 154, 157, 177, 177, 187, 187, 234, 234, 288, 288, 366, 366, 368, 369, 394, 395, 418, 420, 501, 507, 509, 514, 551, 552], "ζ = 1": [37, 37, 44, 44, 51, 51, 51, 51, 55, 55, 61, 61, 63, 63, 85, 85, 87, 87, 88, 88, 150, 150, 153, 154, 155, 155, 177, 177, 188, 188, 234, 234, 288, 288, 366, 366, 369, 369, 394, 394, 420, 420, 501, 501, 512, 512, 554, 554]}, "(0, 0, ζ)": {"ζ = 0": [0, 0, 0, 18, 32, 53, 54, 54, 55, 60, 61, 65, 71, 77, 80, 83, 84, 85, 91, 104, 151, 152, 152, 154, 155, 157, 178, 178, 187, 187, 233, 234, 288, 288, 366, 367, 367, 368, 394, 395, 416, 419, 500, 503, 513, 515, 547, 550], "ζ = 1/2*": [6, 7, 19, 21, 29, 51, 52, 55, 58, 59, 60, 61, 68, 75, 82, 83, 88, 89, 91, 102, 152, 152, 152, 154, 155, 157, 178, 178, 187, 187, 233, 233, 288, 288, 367, 367, 367, 367, 394, 395, 417, 419, 501, 503, 514, 515, 548, 550], "ζ = 1": [10, 10, 23, 23, 40, 40, 50, 50, 58, 58, 61, 61, 72, 72, 82, 82, 90, 90, 98, 98, 152, 152, 153, 153, 156, 156, 178, 178, 187, 187, 233, 233, 288, 288, 367, 367, 367, 367, 394, 394, 418, 418, 502, 502, 515, 515, 549, 549]}}, "density_of_states": {"bin_width_cm-1": 40, "percent_of_modes": [4, 24, 13, 13, 6, 6, 0, 4, 0, 12, 1, 3, 8, 4, 0]}, "mean_frequency_cm-1": 214, "mean_frequency_by_element_cm-1": {"Cs": 57, "Be": 436, "Cr": 271, "S": 222}, "debye_temperature_of_the_mean_frequency_K": 410, "widest_gap_cm-1": 76, "branch_groups": [{"branches": 26, "range_cm-1": [0, 157], "kinetic_energy_percent": {"Cs": 46, "S": 43}}, {"branches": 6, "range_cm-1": [177, 238], "kinetic_energy_percent": {"S": 82, "Cr": 12}}, {"branches": 2, "range_cm-1": [287, 289], "kinetic_energy_percent": {"S": 98}}, {"branches": 4, "range_cm-1": [365, 371], "kinetic_energy_percent": {"Be": 42, "S": 33, "Cr": 24}}, {"branches": 2, "range_cm-1": [394, 395], "kinetic_energy_percent": {"S": 100}}, {"branches": 2, "range_cm-1": [416, 481], "kinetic_energy_percent": {"S": 50, "Cr": 40, "Be": 11}}, {"branches": 4, "range_cm-1": [500, 515], "kinetic_energy_percent": {"Be": 43, "S": 36, "Cr": 21}}, {"branches": 2, "range_cm-1": [547, 563], "kinetic_energy_percent": {"Be": 84}}], "zero_point_energy_meV_per_atom": 39.8, "vibrational_free_energy_meV_per_atom": {"50 K": 39, "100 K": 33, "200 K": 12, "298 K": -19, "600 K": -155, "1000 K": -393}, "vibrational_entropy_J_per_K_mol_atoms": {"50 K": 6.3, "100 K": 14.3, "200 K": 26.1, "298 K": 34.5, "600 K": 50.7, "1000 K": 63.2}, "isochoric_heat_capacity_J_per_K_mol_atoms": {"50 K": 8.9, "100 K": 14.3, "200 K": 19.7, "298 K": 22.0, "600 K": 24.1, "1000 K": 24.6}, "isochoric_specific_heat_at_298_K_J_per_g_K": 0.387, "mean_on_site_force_constant_N_per_m": {"Cs": 28, "Be": 110, "Cr": 313, "S": 129}, "rms_displacement_along_one_axis_at_298_K_Å": null, "rms_displacement_along_one_axis_at_0_K_Å": null, "rms_displacement_by_axis_at_298_K_Å": null}, "ground_state": {"method": "r²SCAN+rVV10", "program": "dft", "energy_above_hull_meV_per_atom": 17, "magnetic_order": "antiferromagnetic"}, "notes_on_the_results": {"notes": ["The mode of 10 cm⁻¹ at the zone-boundary point q = (0, 0, 1) is within the calculation's noise of zero, and so might be imaginary.", "The zone's boundary is listed only where a wave doubles the cell. The softest mode there has 55% of its kinetic energy on Cs, 31% on S and 12% on Cr.", "A mode at Γ or on the zone's boundary is too soft, beside the calculation's noise, to be sure of its frequency or that it's real, so the displacements are unsettled and may be far off, and the sums at 50 to 200 K are less sure than the rest.", "The forces are those of its calculated antiferromagnetic order at 0 K."]}, "run_times": {"this_property": ["r²SCAN+rVV10 single point, 217 runs (spin-polarised): from 24 s (32 atoms, 48 k-points) to 5.2 min (64 atoms, 24 k-points) on 16 vCPUs, summing to 5.7 h.", "PBEsol+U single point, 4 runs (32 atoms, spin-polarised): from 17 s (12 k-points) to 2.0 min (48 k-points) on 16 vCPUs, summing to 3.4 min.", "PBEsol+U search for the lowest filling of the orbitals (32 atoms, 4 k-points, spin-polarised, light settings): 54 s on 4 vCPUs (Intel Xeon).", "PBEsol+U relaxation (32 atoms, 24 k-points, spin-polarised, 4 steps): 21 s on 16 vCPUs (AMD EPYC).", "PBEsol+U single point with band energies, 3 runs (32 atoms, 48 k-points, spin-polarised): from 27 s (bands at 30 k-points) to 1.8 min (bands at 114 k-points) on 16 vCPUs, summing to 2.9 min.", "PBEsol+U DFPT permittivity and Born charges with their ground state (32 atoms, 36 k-points, further k-points of its own for the field's response, spin-polarised): 1.8 min on 16 vCPUs (AMD EPYC).", "phonopy, phonon spectrum and thermal properties from given force constants (16 atoms): 5 s on 4 vCPUs (AMD EPYC).", "phonopy, phonon density of states from given force constants (16 atoms): 3 s on 4 vCPUs (AMD EPYC).", "phonopy, phonon dispersion from given force constants (16 atoms): 2 s on 4 vCPUs (AMD EPYC).", "Together these used 94 vCPU-hours."]}}